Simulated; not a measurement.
{"formula": "Pd2Au3Sn2", "space_group": "C2/m", "property": "Mössbauer parameters", "of": {"nucleus": "119Sn"}, "method": {"name": "r²SCAN", "program": "dft", "known_error": "In our tests its isomer shifts missed 27 measured ones by 0.12 mm/s on average, and its splittings were typically a quarter off, and too large for tin(II)."}, "notes": ["The parameters are for atoms at rest. Velocities are for the γ ray of 23.87 keV. The splitting has the sign of eQVzz, for the excited level's tabulated quadrupole moment Q of −132 mb (Stone, IAEA, INDC(NDS)-0833, 2021).", "The isomer shift is against CaSnO₃ or SnO₂, from the density at the nucleus by a straight line that is fitted to the measured shifts of 27 sites. How well it ranks similar crystals hasn't been tested.", "Spin–orbit coupling is left out, which can move the gradients at and beside Au and Sn. In our tests it moved some heavy elements' by next to nothing, and Bi's in Bi₂Se₃ by over half."], "structure": {"cell": {"a": 9.255, "b": 3.587, "c": 7.725, "beta": 92.83}, "sites": [["Pd", "4i", 0.1446, 0, 0.5808], ["Au", "2a", 0, 0, 0], ["Au", "4i", 0.2902, 0, 0.1396], ["Sn", "4i", 0.427, 0, 0.6877]], "relaxed_in": "r²SCAN", "starting_structure": "a calculated one from the Alexandria database"}, "values": {"sites": {"Sn": {"isomer_shift_mm_per_s": 2.01, "quadrupole_splitting_mm_per_s": 1.01, "Vzz_1e21_V_per_m2": -12.1, "asymmetry": 0.23, "Vzz_axis": "along its bonds to Au and Pd"}}}, "ground_state": {"method": "r²SCAN", "program": "dft", "energy_above_hull_meV_per_atom": 64, "magnetic_order": "none"}, "notes_on_the_results": {"notes": ["By Löwdin's projections, Sn's valence shell holds 1.53 s and 2.71 p electrons, of which the p orbital along the axis of Vzz holds 1.00 electrons, and the two across it 0.85 each on average. These counts move charge from anions to cations, so they compare only between sites with like neighbours, and to about 0.03 electron. In our tests an imbalance of under 0.2 electron followed the gradient poorly. In a few test crystals an s electron was worth about +3.6 mm/s of shift, and a p electron −0.4."]}, "run_times": {"this_property": ["r²SCAN single point with electric field gradients, 2 runs (7 atoms): 18 s (1,512 k-points) and 32 s (3,402 k-points) on 16 vCPUs (AMD EPYC).", "r²SCAN single point (7 atoms, 800 k-points): 17 s on 16 vCPUs (AMD EPYC).", "Together these used 18 vCPU-minutes."]}}